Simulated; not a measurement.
{"formula": "Ni5AgZn6", "space_group": "Cmmm", "property": "relaxed structure and formation energy", "method": {"name": "r²SCAN", "program": "dft", "known_error": "On alloys and other crystals with few anions or none in our tests, it missed measured formation enthalpies by 0.05 eV per atom and volumes by 1.5% on average. Its competing phases and elements may have used any of our builds. Put on one zero, their energies agreed within 0.13 meV per atom in nine of ten, but about one magnetic run in fifty ended in another state."}, "notes": ["A learned potential took the relaxation's first steps, and DFT finished it. No distortion of lower symmetry was looked for, except any that an order of spins or orbitals brings, so the crystal may be unstable against one.", "The hull is built from a list of measured and predicted phases of these elements, in the same method. Most of those were relaxed by a learned potential and then loosely by DFT, which in a few left the potential's cell as it was.", "In our tests the cohesive energies of 22 transition metals missed by 0.4 eV per atom on average, and a compound carries its elements' errors in proportion.", "The states at the Fermi level are averaged over about 0.1 eV.", "A label such as Ni1 counts that element's sites, in the structure's order.", "The formation energy is relative to ferromagnetic fcc Ni, fcc Ag and hcp Zn.", "Our list of phases has no other structure of this formula, so none was compared."], "structure": {"cell": {"a": 3.799, "b": 11.429, "c": 6.749}, "sites": [["Ni", "2a", 0, 0, 0], ["Ni", "4i", 0, 0.3342, 0], ["Ni", "4j", 0, 0.3284, 0.5], ["Ag", "2d", 0, 0, 0.5], ["Zn", "4l", 0, 0.5, 0.2337], ["Zn", "8n", 0, 0.1711, 0.2409]], "relaxed_in": "r²SCAN", "before_relaxation": {"source": "a calculated one from the Alexandria database", "space_group": "Cmmm", "cell": {"a": 3.869, "b": 11.586, "c": 6.842}, "sites": [["Ni", "2a", 0, 0, 0], ["Ni", "4i", 0, 0.3343, 0], ["Ni", "4j", 0, 0.3284, 0.5], ["Ag", "2d", 0, 0, 0.5], ["Zn", "4l", 0, 0.5, 0.2338], ["Zn", "8n", 0, 0.1712, 0.2406]]}}, "values": {"formation_energy_eV_per_atom": -0.186, "energy_above_hull_meV_per_atom": 38, "cohesive_energy_eV_per_atom": 3.1, "band_gap_eV": 0.0, "states_at_fermi_level_per_eV_per_atom": 0.29, "unenhanced_sommerfeld_coefficient_mJ_per_K2_per_mol_of_atoms": 0.67, "density_g_per_cm3": 9.0, "volume_Å3_per_atom": 12.21, "magnetic_order": "none", "dimensions_of_bonding": 3, "is_polar": false, "nearest_neighbours_Å": {"Ni–Zn": 2.47, "Ag–Zn": 2.62}, "neighbours": {"Ni1": "8 Zn (4 at 2.47 and 4 at 2.54 Å) and 4 Ni at 2.68 Å [cuboctahedron]", "Ni2": "8 Zn (4 at 2.47 and 4 at 2.50 Å) and 4 Ni (2 at 2.68 and 2 at 2.70 Å) [cuboctahedron]", "Ni3": "8 Zn (2 at 2.51, 4 at 2.58 and 2 at 2.66 Å), 2 Ni at 2.61 Å and 2 Ag at 2.73 Å [cuboctahedron]", "Ag": "8 Zn at 2.62 Å and 4 Ni at 2.73 Å [cuboctahedron]", "Zn1": "6 Ni (4 at 2.47 and 2 at 2.66 Å), 2 Ag at 2.62 Å and 4 Zn at 2.73 Å [cuboctahedron]", "Zn2": "7 Ni at 2.47 to 2.58 Å, 4 Zn (2 at 2.62 and 2 at 2.73 Å) and 1 Ag at 2.62 Å [cuboctahedron]"}, "shortest_distances_of_other_pairs_Å": {"Ag–Ag": 3.8}, "lowest_mixture_of_other_formulas": [{"formula": "NiZn", "space_group": "P4/mmm", "share_of_atoms": 0.761, "formation_energy_eV_per_atom": -0.254, "structure_is_from": "the Materials Project"}, {"formula": "Ni16Zn53", "space_group": "Cmce", "share_of_atoms": 0.155, "formation_energy_eV_per_atom": -0.201, "structure_is_from": "the Materials Project"}, {"formula": "Ag", "share_of_atoms": 0.083}], "energy_above_that_mixture_meV_per_atom": 38}, "notes_on_the_results": {"notes": ["No lower state came from starting with parallel spins."]}, "run_times": {"relaxation_and_ground_state": ["The learned potential PET-OMat, first guess at the structure, which DFT may not use (12 atoms): 5 s on 4 vCPUs (AMD EPYC).", "r²SCAN single point, 5 runs (12 atoms): from 17 s (216 k-points, light settings) to 37 s (540 k-points) on 4 vCPUs (AMD EPYC), summing to 2.1 min.", "r²SCAN relaxation, 2 runs (12 atoms): 13 s (240 k-points, 6 steps) and 16 s (540 k-points, 4 steps) on 16 vCPUs (AMD EPYC).", "r²SCAN single point with band energies (12 atoms, 288 k-points, bands at 244 k-points): 18 s on 16 vCPUs (AMD EPYC).", "Together these used 21 vCPU-minutes."]}}